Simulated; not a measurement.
{"formula": "Zn2TiO4", "space_group": "Imma", "property": "band gap under pressure", "method": {"name": "r²SCAN, from cells of slightly less and more volume with the shape and atoms relaxed, at 0 K", "program": "dft", "known_error": "In our tests of r²SCAN on nine mostly stiff crystals without moments, the gap's dE/d ln V was on average 1.0 eV from the measured one and its dE/dP 7 meV per GPa, though a soft crystal's error per GPa can be many times that."}, "notes": ["The remaining notes are on the crystal's structure and ground state.", "The gap in r²SCAN is typically 20 to 30% too narrow, by our tests."], "caution": "Some of these results are doubtful; see the notes after them.", "structure": {"cell": {"a": 5.883, "b": 5.96, "c": 8.612}, "sites": [["Zn", "4c", 0.25, 0.25, 0.25], ["Zn", "4e", 0, 0.25, 0.6388], ["Ti", "4a", 0, 0, 0], ["O", "8h", 0, 0.0131, 0.2255], ["O", "8i", 0.2246, 0.25, 0.997]], "relaxed_in": "r²SCAN", "starting_structure": "a calculated one from the Materials Project"}, "values": {"gap_slope_with_pressure_meV_per_GPa": -4.5, "gap_slope_with_log_volume_eV": 0.79, "least_direct_gap_slope_with_log_volume_eV": 1.38, "hydrostatic_bulk_modulus_GPa": 176}, "measured": ["Measured on Zn2TiO4 (alloy, Fd-3m): bulk modulus 162 GPa (synchrotron XRD in a diamond-anvil cell)."], "ground_state": {"method": "r²SCAN", "program": "dft", "energy_above_hull_meV_per_atom": 31, "band_gap_eV": 1.86, "magnetic_order": "none"}, "notes_on_the_results": {"notes": ["With 2% less and more volume (steps of 0.02 in ln V), and the shape and atoms relaxed, the pressure changes by +3.69 and −3.36 GPa, which is a bulk modulus of 176 GPa. Each 1% of volume changes a by 0.36%, b by 0.26% and c by 0.37%.", "The r²SCAN gap changes by −16 meV when squeezed and by +15 meV when stretched, so dE/d ln V is 0.79 eV and dE/dP is −4.5 meV per GPa.", "The least direct gap changes by −27 meV when squeezed and by +28 meV when stretched, so its dE/d ln V is 1.38 eV and its dE/dP is −7.9 meV per GPa.", "A slope of under 1 eV in the volume is within the method's error, so even its sign is unsure.", "The remaining notes are on the crystal's structure and ground state.", "Another structure of this formula, a measured one (COD 1544334) in space group P4_322, lies 19 meV per atom below the crystal."]}, "run_times": {"this_property": ["r²SCAN relaxation in a fixed cell, 6 runs (14 atoms, 245 k-points): from 9 s (2 steps) to 14 s (4 steps) on 16 vCPUs (AMD EPYC), summing to 70 s.", "r²SCAN single point with band energies, 3 runs (14 atoms, 72 k-points, bands at 56 k-points): 10 s each on 4 vCPUs (AMD EPYC), summing to 30 s.", "Together these used 21 vCPU-minutes."]}}